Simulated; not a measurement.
{"formula": "CuAl0.75Ga0.25Te2", "space_group": "I-42d", "property": "random alloy", "of": {"alloy": "CuAl1-xGaxTe2", "x": 0.25}, "method": {"name": "r²SCAN+rVV10 on a special quasirandom cell of 96 atoms, at 0 K and without the entropy of mixing; the gap is HSE06's without spin–orbit coupling, self-consistent on one k-point, plus what a dense mesh adds in the end members, and with degenerate band edges averaged", "program": "The DFT code, and icet 4.0 for the arrangement", "known_error": "In our tests on 14 alloys of tetrahedral semiconductors, the gap (with spin–orbit coupling, where that was calculated) was on average 0.2 eV narrower than the measured one (mostly at low temperature); outside the nitrides the bowing was on average 0.1 eV off, and usually too small; and six alloys' interaction parameters lay on average 0.03 eV from those fitted to phase diagrams, usually above."}, "notes": ["A point with no name holds a band edge of an end member, and in the alloy may lie on a valley's slope.", "The distances are means over each shared site's 4 nearest atoms.", "The formation energy is relative to fcc Cu, fcc Al, α-Ga and trigonal Te.", "Coordinates of k are in the reciprocal axes of the conventional cell."], "values": {"band_gap_eV": 1.88, "band_gap_with_spin_orbit_eV": 1.72, "gap_type": "direct", "valence_top_at": "Γ", "conduction_bottom_at": "Γ", "gaps_to_the_conduction_edge_at_other_points_eV": {"zone-boundary point k = (0.5, 0.5, 0)": 2.03, "near k = (0.06, 0, 1)": 2.04}, "bowing_at_this_x_eV": 0.91, "end_members_gaps_in_this_structure_eV": {"CuAlTe2": 2.27, "CuGaTe2": 1.39}, "mixing_energy_meV_per_atom": 0.4, "interaction_parameter_eV_per_shared_site": 0.008, "formation_energy_eV_per_atom": -0.378, "density_g_per_cm3": 5.48, "volume_Å3_per_atom": 27.0, "volume_above_vegards_law_percent": 0.0, "mean_nearest_neighbour_distances_Å": {"Al–Te": 2.63, "Ga–Te": 2.64}}, "structure": {"cell": {"a": 6.011, "c": 11.954}, "sites": [["Cu", "4a", 0, 0, 0], [{"Al": 0.75, "Ga": 0.25}, "4b", 0, 0, 0.5], ["Te", "8d", 0.2401, 0.25, 0.125]], "relaxed_in": "r²SCAN+rVV10", "starting_structure": "one between the relaxed CuAlTe2 and CuGaTe2, both begun in the structure of CuAlTe2, which is a calculated one from the Materials Project"}, "ground_state": {"method": "r²SCAN+rVV10", "program": "dft", "energy_above_hull_meV_per_atom": 0}, "notes_on_the_results": {"notes": ["The gap with spin–orbit coupling is HSE06's, less the 0.16 eV that the coupling takes from r²SCAN+rVV10's gap in this cell.", "The structure is the supercell's average, in CuAlTe2's symmetry, and the atoms lie up to 0.01 Å from its sites. A learned potential took the relaxation's first steps, and DFT finished it."]}, "run_times": {"this_property": ["r²SCAN+rVV10 single point, 4 runs (8 atoms): from 4 s (32 k-points) to 13 s (96 k-points) on 4 vCPUs (AMD EPYC), summing to 31 s.", "r²SCAN+rVV10 relaxation (8 atoms, 75 k-points, 5 steps): 21 s on 4 vCPUs (AMD EPYC).", "r²SCAN+rVV10 single point with band energies, 3 runs (8 atoms): from 8 s (75 k-points, bands at 30 k-points) to 10 s (75 k-points, bands at 49 k-points) on 4 vCPUs (AMD EPYC), summing to 26 s.", "r²SCAN+rVV10+SOC single point with band energies, 2 runs (8 atoms): 22 s (12 k-points, bands at 3 k-points) and 31 s (32 k-points, bands at 9 k-points) on 4 vCPUs (AMD EPYC).", "r²SCAN+rVV10+SOC single point with band energies (8 atoms, 32 k-points, with a search for the band edges over many further k-points): 13 s on 16 vCPUs (AMD EPYC).", "The learned potential PET-MAD, first guess at the structure, which DFT may not use (8 atoms): 11 s on 4 vCPUs (AMD EPYC).", "r²SCAN+rVV10 single point, 4 runs (8 atoms): from 11 s (96 k-points) to 17 s (256 k-points) on 4 vCPUs (AMD EPYC), summing to 59 s.", "r²SCAN+rVV10 relaxation (8 atoms, 5×5×5 k-mesh, 5 steps): 19 s on 4 vCPUs (AMD EPYC).", "r²SCAN+rVV10 relaxation (96 atoms, 2×2×2 k-mesh, 4 steps): 2.9 min on 16 vCPUs (AMD EPYC).", "r²SCAN+rVV10 single point with band energies, 3 runs (8 atoms): from 7 s (12 k-points, bands at 3 k-points) to 28 s (147 k-points, bands at 70 k-points) on 4 vCPUs (AMD EPYC), summing to 47 s.", "r²SCAN+rVV10 single point with band energies (96 atoms, 1 k-point, bands at 7 k-points): 92 s on 16 vCPUs (AMD EPYC).", "The learned potential PET-MAD, relaxations of the shaken end members, with the choice of their supercell (96 atoms): 57 s on 4 vCPUs (AMD EPYC).", "HSE06 single point with band energies, 2 runs (8 atoms, bands at 3 k-points): 37 s (12 k-points) and 43 s (75 k-points) on 16 vCPUs (AMD EPYC).", "HSE06 single point with band energies, 2 runs (8 atoms, bands at 3 k-points): 21 s (12 k-points) and 32 s (75 k-points) on 16 vCPUs (AMD EPYC).", "icet and the learned potential PET-MAD, search for a special quasirandom structure, and its relaxation to start DFT from (96 atoms): 44 s on 4 vCPUs (AMD EPYC).", "r²SCAN+rVV10+SOC single point with band energies (8 atoms, 12 k-points, bands at 3 k-points): 29 s on 4 vCPUs (AMD EPYC).", "r²SCAN+rVV10+SOC single point with band energies (96 atoms, 1 k-point, bands at 1 k-point): 2.2 min on 16 vCPUs (AMD EPYC).", "HSE06 single point with unfolded bands (96 atoms, 1 k-point, bands at 3 k-points): 45 min on 32 vCPUs (AMD EPYC).", "Together these used 27 vCPU-hours.", "Of these, the runs added for a random alloy's supercell (methods run: r²SCAN+rVV10, a learned potential, HSE06, r²SCAN+rVV10+SOC) used 27 vCPU-hours.", "A calculation may also rest on runs that weren't added for it.", "Its runs, timed or not, include those on its pure end members."]}}